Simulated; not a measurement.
{"formula": "Ca3Al2Si3O12", "space_group": "Ia-3d", "property": "sound speeds, the Debye temperature, and rough estimates of the thermal conductivity", "method": {"name": "Christoffel's equation for sound, starting from the crystal as relaxed in r²SCAN", "program": "VASP 6.6.1", "run_in": "r²SCAN", "by_quantity": ["Debye temperature, longitudinal speed of sound, transverse speed of sound: r²SCAN, from the elastic constants"], "in_general": "The elastic constants, from strained cells in the ground state's own method, give the speeds and the Debye temperature. Cahill's model gives the conductivity of a glass, and Slack's formula a rough one for the crystal, with no scattering calculated and the anharmonicity guessed from Poisson's ratio. In our test on 51 measured crystals, with r²SCAN's elastic constants, Slack's was typically off by a factor of 2.6, either way. The ground state's own program gives the stresses. Our own scripts fit the elastic constants to them, and apply the published formulas."}, "values": {"longitudinal_sound_speed_of_a_polycrystal_in_km/s": 9.39, "shear_sound_speed_of_a_polycrystal_in_km/s": 5.51, "Debye_mean_of_the_sound_speeds_in_km/s": 6.1, "highest_sound_speed_in_any_direction_in_km/s": 9.53, "lowest_sound_speed_in_any_direction_in_km/s": 5.39, "acoustic_impedance_of_a_polycrystal_in_MRayl": 33.8, "Debye_temperature_from_the_elastic_constants_in_K": 833, "least_lattice_thermal_conductivity_at_300_K_by_Cahill's_model_in_W/(m_K)": 1.6, "lattice_thermal_conductivity_at_300_K_by_Slack's_formula_in_W/(m_K)": 7.9}, "structure": {"cell": {"a": 11.839}, "sites": [["Ca", "24c", 0.125, 0, 0.25], ["Al", "16a", 0, 0, 0], ["Si", "24d", 0.375, 0, 0.25], ["O", "96h", 0.0382, 0.0451, 0.6511]], "relaxed_in": "r²SCAN", "starting_structure": "a measured one from the Crystallography Open Database"}, "notes_on_the_results": {"notes": ["Sound, from the elastic constants by VASP's r²SCAN: in a polycrystal 9.39 km/s lengthwise and 5.51 in shear, from a bulk modulus of 172 GPa, a shear modulus of 109 GPa and a density of 3.61 g/cm³. Its acoustic impedance is 33.8 MRayl.", "The three waves' speeds in km/s are 9.53, 5.39 and 5.39 along a. Over all directions they range from 5.39 to 9.53.", "Debye temperature: 833 K, from a mean speed of 6.10 km/s, which is over the single crystal's directions and weights the slowest waves most.", "Cahill's model gives 1.60 W/(m K) at 300 K for the conductivity that its lattice would have as a glass, which is roughly the least that it could have.", "Slack's formula gives 7.9 W/(m K) at 300 K, for 80 atoms in the primitive cell and a Grüneisen parameter of 1.44, which is only guessed from Poisson's ratio, 0.24. No scattering of phonons was calculated."]}, "run_times": {"this_calculation": ["The learned potential PET-OMat, finite-difference Hessian to precondition DFT's relaxation, 2 runs (80 atoms): 20 to 21 s each on 4 vCPUs (AMD EPYC).", "VASP, r²SCAN relaxation in a fixed cell for the elastic constants, 2 runs (80 atoms, 3×3×3 k-mesh, 3 steps): 26 to 31 min each on 32 vCPUs (Intel Xeon).", "Together these used 31 vCPU-hours."]}}